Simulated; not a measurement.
{"formula": "AgScHfS4", "space_group": "Imma", "property": "spin–orbit splittings at the band edges", "method": {"name": "r²SCAN with spin–orbit coupling", "program": "dft", "known_error": "In our tests on 11 semiconductors with no atom heavier than tellurium, r²SCAN's split-off energies were typically 5% under the measured ones (in Carrier and Wei, arXiv:cond-mat/0403409), while its gaps are usually too narrow, and its spin splittings have had only one test against measurement (Sakano et al., arXiv:1205.3005)."}, "notes": ["The bands, and so the gap, were made self-consistent with spin–orbit coupling, with no atom moved.", "The crystal has an inversion, which with time reversal keeps every level twofold, so no band's spins are split.", "The remaining notes are on the crystal's structure and ground state.", "r²SCAN puts Cu's and Ag's filled d levels too high, so such a compound's gap is typically 0.6 to 1.1 eV too narrow, and can close."], "caution": "Some of these results are doubtful; see the notes after them.", "structure": {"cell": {"a": 7.532, "b": 7.59, "c": 10.718}, "sites": [["Ag", "4e", 0, 0.25, 0.6216], ["Sc", "4a", 0, 0, 0], ["Hf", "4c", 0.25, 0.25, 0.25], ["S", "8h", 0, 0.021, 0.2432], ["S", "8i", 0.2313, 0.25, 0.0139]], "relaxed_in": "r²SCAN", "starting_structure": "a calculated one from the Alexandria database"}, "values": {"r²SCAN_gap_without_the_coupling_eV": 0.97, "r²SCAN_gap_with_the_coupling_eV": 0.97, "valence_top_at": "Γ", "conduction_bottom_at": "Γ", "valence_spin_splitting_meV": 0, "valence_spin_splitting_coefficient_α_eV_Å": 0, "conduction_spin_splitting_meV": 0, "conduction_spin_splitting_coefficient_α_eV_Å": 0}, "ground_state": {"method": "r²SCAN", "program": "dft", "energy_above_hull_meV_per_atom": 0, "magnetic_order": "none"}, "notes_on_the_results": {"notes": ["Without the coupling, the valence edge at Γ has three levels within 145 meV. With it, the second pair of levels there lies 78 meV lower than the first, and the third 145 meV lower. The closest fit to one threefold level has a split-off energy of 9.8 meV. That doesn't count as a value, since unrelated levels can fit so small an energy by chance.", "Without the coupling, the conduction edge at Γ has three levels within 162 meV. With it, the second pair of levels there lies 108 meV higher than the first, and the third 189 meV higher. The closest fit to one threefold level has a split-off energy of 90 meV, with the reverse of the coupling's sign in p orbitals. That doesn't count as a value, since unrelated levels can fit an energy so far under their spread by chance."]}, "run_times": {"this_property": ["r²SCAN+SOC single point with band energies (14 atoms, 48 k-points, with a search for the band edges over many further k-points): 16 s on 16 vCPUs (AMD EPYC)."]}}